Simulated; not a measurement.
{"material": "amorphous Si₈₉B₆Al₅ oxynitride with 45% N", "nominal_atomic_percent": {"Al": 1.93, "B": 2.32, "N": 27.61, "O": 33.75, "Si": 34.39}, "how_its_cells_were_made": "The learned potential PET-MAD-S 1.6 cooled 6 melts of about 100 atoms (starting temperature 4200 to 4500 K) at 110 to 120 K/ps, with its pressure corrected to DFT's, to 45% of their starting temperature, and then to 300 K in a few ps. VASP, in r²SCAN+rVV10 without spin, then relaxed each glass's atoms and volume at 0 K. Springs kept the hot anions from pairing. So fast a quench leaves more disorder than a real glass has, and the composition may really crystallise or unmix.", "cell": "Number 4 of 5. One cell's values scatter about the glass's.", "atoms_in_the_cell": {"Al": 2, "B": 2, "N": 28, "O": 34, "Si": 35}, "structure": {"method": "A learned potential's quench, last relaxed in r²SCAN+rVV10 by our DFT code.", "cubic_cell_side_angstrom": 10.64, "positions_angstrom": {"Al": [[1.16, 5.98, 4.59], [0.6, 2.51, 3.06]], "B": [[5.12, 6.25, 0.25], [4.91, 0.78, 7.63]], "N": [[8.95, 9.45, 9.22], [2.06, 6.5, 8.2], [3.91, 0.96, 8.68], [8.09, 4.01, 9.56], [3.61, 8.79, 7.75], [1.85, 7.74, 4.57], [2.25, 7.71, 1.46], [1.88, 4.96, 0.04], [7.15, 3.0, 1.44], [3.53, 3.91, 8.24], [1.24, 4.83, 6.04], [6.44, 3.69, 4.3], [10.39, 6.29, 1.63], [7.72, 5.65, 6.21], [4.62, 1.45, 0.9], [3.74, 3.78, 5.32], [5.63, 10.17, 7.87], [4.68, 1.57, 6.46], [2.06, 2.23, 9.96], [10.13, 3.28, 0.04], [7.7, 1.33, 10.43], [4.03, 9.23, 10.44], [1.81, 2.54, 1.71], [4.43, 1.52, 3.76], [5.24, 9.72, 2.32], [2.07, 5.7, 2.98], [4.98, 9.69, 5.19], [1.45, 9.02, 9.55]], "O": [[2.55, 10.51, 5.19], [10.17, 3.87, 2.81], [5.66, 3.08, 9.72], [8.47, 3.06, 5.92], [1.15, 8.91, 6.88], [5.28, 7.27, 1.15], [1.45, 2.57, 4.53], [4.97, 4.07, 2.52], [10.41, 9.06, 0.8], [8.68, 8.05, 5.39], [2.02, 2.29, 7.03], [7.89, 5.27, 2.64], [6.09, 3.65, 6.88], [4.07, 6.22, 10.02], [6.63, 9.07, 10.48], [10.29, 0.66, 9.74], [8.26, 1.08, 7.8], [8.94, 8.21, 2.72], [10.0, 1.04, 5.84], [8.3, 10.32, 4.21], [6.12, 5.34, 0.23], [5.99, 5.5, 8.36], [5.71, 7.49, 6.57], [9.88, 5.93, 4.32], [4.24, 7.55, 3.51], [8.49, 7.35, 0.2], [10.3, 6.72, 6.72], [10.1, 1.21, 3.12], [2.3, 10.57, 1.1], [0.18, 9.71, 4.5], [7.55, 7.44, 8.38], [6.71, 8.11, 3.83], [10.09, 2.84, 7.91], [10.54, 5.17, 8.65]], "Si": [[6.68, 4.13, 2.64], [8.66, 0.5, 9.27], [9.59, 7.76, 1.33], [2.41, 9.05, 0.39], [4.06, 0.54, 5.2], [4.51, 3.35, 6.8], [2.05, 8.24, 8.07], [2.68, 7.31, 3.14], [5.34, 8.83, 0.78], [1.21, 3.35, 0.33], [8.18, 8.73, 4.02], [0.76, 5.72, 7.39], [1.5, 6.07, 1.4], [6.14, 2.09, 0.27], [10.52, 9.68, 9.92], [7.85, 8.3, 9.71], [4.81, 0.69, 2.37], [9.21, 1.99, 6.85], [9.81, 0.33, 4.39], [6.74, 6.52, 7.36], [7.2, 4.02, 5.77], [2.8, 2.3, 8.48], [9.09, 6.54, 5.68], [8.47, 2.87, 0.29], [2.04, 3.36, 5.75], [9.71, 3.89, 9.09], [5.03, 8.95, 6.77], [4.21, 9.92, 8.91], [2.93, 5.34, 9.25], [1.49, 9.22, 5.3], [4.75, 3.32, 4.0], [6.49, 4.48, 9.52], [9.53, 5.3, 2.75], [2.71, 1.49, 0.73], [5.26, 8.75, 3.79]]}}, "density": {"method": "The volume that VASP's r²SCAN+rVV10 gave after the learned potential's quench.", "known_error": "It was 4% from the measured density (root mean square) in 45 oxide glasses and dense films.", "g_per_cm3": 2.75}, "thermal_conductivity": {"method": "Calculated by the harmonic theory of Allen and Feldman, in r²SCAN+rVV10 without spin, by our plane-wave PAW DFT code. That relaxed the cell's atoms again at its volume, to 0.003 eV/Å, and found its force constants by perturbation theory, at 500 eV and Γ. They were interpolated to 4×4×4 wavevectors, with the long-ranged forces of the Born charges. A mode's diffusivity sums its couplings to the others by the heat flux, and we gave that sum's delta function a Gaussian's standard deviation of 1.7 meV, which is four spacings of the lower half of the modes. The modes have Bose–Einstein statistics, and the structure is frozen at every temperature. Anharmonicity, the long free paths of sound waves, any electrons' heat and a film's interfaces are left out.", "known_error": "It usually reads low, and it failed its check on films. For about 55 bulk oxide glasses at room temperature, it gave a median 0.8 of the measured value, and 0.65 to 1.1 for eight in ten. About a quarter of those were measured as diffusivities, which we multiplied by our own heat capacities. For 19 oxide and nitride films the median was 0.8 too, but that range was 0.5 to 1.6, and it predicted the changes between one laboratory's films no better than assuming none. In–Zn and In–Ga–Zn oxides read 0.45 to 0.75, and no oxide of Hf or Zr could be checked. Other temperatures are nearly unchecked, and the cold values can be much lower still, as Si₃N₄'s was at 100 K.", "at_300_k_w_per_m_k": 1.17, "along_x_y_and_z_at_300_k_w_per_m_k": [1.12, 1.15, 1.25], "by_temperature_w_per_m_k": {"100 K": 0.479, "150 K": 0.737, "200 K": 0.927, "250 K": 1.07, "300 K": 1.17, "400 K": 1.32, "500 K": 1.41, "600 K": 1.46}}, "dielectric_response": {"method": "Perturbation theory in r²SCAN+rVV10 by our DFT code, on a shifted 2×2×2 mesh, with the ions' part from the harmonic modes at Γ. One soft mode can dominate that part in a cell.", "known_error": "These weren't themselves checked against measurements. In 356 oxide cells both constants were a median 2% above those of a method in VASP, whose static constant erred by about 25% against measured oxides. That one was 1.6 to 1.8 times too high for five of nine films with much La or Zr, and only 0.4 to 0.6 of the four highest measured constants, those of Nb₂O₅, SrTa₂O₆, LaLuO₃ and a bismuth borate.", "electronic_dielectric_constant": 3.1, "static_dielectric_constant": 5.95, "mean_born_charges_e": {"Al": 2.74, "B": 2.02, "N": -2.18, "O": -1.81, "Si": 3.23}}, "notes_on_the_results": {"remarks": ["One melt gave no relaxation. The relaxation stalled."]}, "run_times": ["r²SCAN+rVV10 relaxation, perturbation theory with a field and Allen–Feldman sums in our DFT code (101 atoms): 404 s on 16 vCPUs (AMD EPYC)."]}